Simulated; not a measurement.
{"formula": "Cs2AgBaBr5", "space_group": "Cmc2_1", "property": "refractive index and optical absorption", "method": {"name": "r²SCAN+rVV10 by independent particles, moved to HSE06's gap, without excitons, local fields, phonons or spin–orbit coupling", "program": "dft", "known_error": "In our tests on 54 crystals with direct gaps over 1.2 eV, it missed the refractive index measured below the gap by 3% on average, while Abbe numbers were about a quarter too high, and absorption near the edge was often only half the measured."}, "notes": ["The onsets rest on HSE06's gap, which is too narrow in such halides, and leave out excitons, which lower a real edge and so take back part of that error. In our tests on five, that gap lay from 1.5 eV under the measured edge of absorption to 0.3 above it.", "The remaining notes are on the crystal's structure and ground state.", "r²SCAN+rVV10 puts Cu's and Ag's filled d levels too high, so such a compound's gap is typically 1 to 2 eV too narrow, and can close."], "structure": {"cell": {"a": 4.776, "b": 19.835, "c": 14.478}, "sites": [["Cs", "4a", 0, 0.1115, 0], ["Cs", "4a", 0, 0.1269, 0.3517], ["Ag", "4a", 0, 0.4614, 0.273], ["Ba", "4a", 0, 0.1869, 0.6629], ["Br", "4a", 0, 0.0246, 0.686], ["Br", "4a", 0, 0.2959, 0.0176], ["Br", "4a", 0, 0.319, 0.3153], ["Br", "4a", 0, 0.3447, 0.6755], ["Br", "4a", 0, 0.4878, 0.9407]], "relaxed_in": "r²SCAN+rVV10", "starting_structure": "a calculated one from the Alexandria database"}, "values": {"refractive_index_at_long_wavelengths": 1.76, "electronic_permittivity": 3.1, "refractive_index_at_589_nm": 1.79, "refractive_index_at_589_nm_by_polarisation": {"along a": 1.81, "along b": 1.79, "along c": 1.78}, "birefringence_at_long_wavelengths": 0.025, "birefringence_at_589_nm": 0.029, "abbe_number": 31, "onset_of_direct_absorption_at_1_per_μm_eV": 4.19, "onset_above_band_gap_eV": 0.16, "onset_of_direct_absorption_at_10_per_μm_eV": 5.97, "direct_absorption_at_589_nm_per_μm": 0, "efficiency_of_an_ideal_solar_cell_0.5_μm_thick_by_direct_absorption_percent": 0.0}, "ground_state": {"method": "r²SCAN+rVV10", "program": "dft", "energy_above_hull_meV_per_atom": 41, "magnetic_order": "none"}, "notes_on_the_results": {"notes": ["Every transition is moved up by 0.85 eV, which makes the least direct gap 4.03 eV, as in HSE06. That is also its band gap.", "The transition across r²SCAN+rVV10's least direct gap, at Γ, is weak: its Kane energy 2|p|²/m is 0.79 eV, as a mean over polarisations (0.00 along a, 0.00 along b and 2.4 along c). The first transition at that point whose mean Kane energy is 1 eV or more lies 0.18 eV higher.", "Some polarisation reaches 1 per μm at 4.06 eV, and at 4.59 eV all of them do, a spread of 0.53 eV. By axis, it is first reached at 4.22 eV along a, 4.59 eV along b and 4.06 eV along c.", "Up to 11 eV, the mean ε₂, smoothed by 0.1 eV, has a peak of 4.7 at 8.5 eV."]}, "run_times": {"this_property": ["HSE06 single point with band energies (18 atoms, 10 k-points, bands at 3 k-points): 17 s on 32 vCPUs (Intel Xeon).", "r²SCAN+rVV10 single point with independent-particle optics (18 atoms, 24 k-points, 207 bands, k·p interpolation between the k-points): 2.2 min on 4 vCPUs (Intel Xeon).", "r²SCAN+rVV10 single point with independent-particle optics (18 atoms, 24 k-points, 1 k-point for the optics, 56 empty bands): 80 s on 4 vCPUs (Intel Xeon).", "Together these used 23 vCPU-minutes."]}}